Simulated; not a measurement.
{"formula": "USn3", "space_group": "Pm-3m", "property": "magnetic ground state among collinear orders", "method": {"name": "r²SCAN", "program": "dft", "known_error": "On compounds of Ce, Yb and the actinides in our tests, it told rightly whether a magnet has a net moment or is an antiferromagnet in 29 of 41, and gave moments to 30 of 43 that have no magnetic order."}, "notes": ["The moments are spins alone, and a site's is that within a sphere whose radius is about 0.4 of its atom's shortest bond.", "The values with spin–orbit coupling rest on a further run, with no atom moved and the spins started along c. All the others leave it out.", "A partly filled 5f shell has several states in r²SCAN, and a calculation can end in one that is up to 0.1 eV per atom above the lowest, with another gap and another ranking of the magnetic orders. In our tests, r²SCAN's volumes for metals with moments on uranium ran from 4% too small to 7% too large.", "The moments on uranium are the spins alone, without the orbital moment, which opposes the spin and is usually as large or larger. The real moments on uranium, and their order, may be quite different, and in many such metals they vanish.", "The fillings of the 5f orbitals in these states weren't compared, so some of the difference between them may not be a coupling of the spins.", "DFT can miss strong correlation in the 5f bands of uranium, so the real states at the Fermi level may be quite different.", "r²SCAN can give a metal moments that are too large, or that the real one lacks, and can choose the wrong order."], "caution": "Some of these results are doubtful; see the notes after them.", "structure": {"cell": {"a": 4.672}, "sites": [["U", "1a", 0, 0, 0], ["Sn", "3c", 0, 0.5, 0.5]], "relaxed_in": "r²SCAN", "starting_structure": "a measured one from the Crystallography Open Database"}, "values": {"magnetic_order": "antiferromagnetic", "kind_of_order_is_decided_in_this_method": true, "net_moment_μB_per_formula_unit": 0.0, "site_moments_μB": {"U": [2.49, -2.49], "Sn": [0.04, -0.04, 0.0]}, "with_spin_orbit": {"sizes_of_spin_moments_μB": {"U": 2.3}}, "without_it_on_the_same_k_points": {"sizes_of_spin_moments_μB": {"U": 2.49}}, "list_of_orders": [{"order": "the ground state's order (spins opposed in 1/3 of the U–U pairs at 4.68 Å)", "energy_meV_per_magnetic_atom": -123}, {"order": "spins opposed in 2/3 of the U–U pairs at 4.68 Å", "energy_meV_per_magnetic_atom": -64}, {"order": "parallel spins", "energy_meV_per_magnetic_atom": 0}, {"order": "spins opposed in all of the U–U pairs at 4.68 Å", "energy_meV_per_magnetic_atom": 334}]}, "measured": ["Measurements find no magnetic order (quoted by Fujimori et al., arXiv:1709.06235, 2017)."], "ground_state": {"method": "r²SCAN", "program": "dft", "energy_above_hull_meV_per_atom": 0}, "notes_on_the_results": {"notes": ["By their coarse meshes of k-points, the list's energies can be several meV off.", "Spins are opposed in 1/3 of the U–U pairs at 4.67 Å and in 2/3 at 6.61 Å. The spins form alternating (100) layers, 4.7 Å apart.", "This is the lowest state found from five collinear starts. The list's distances and energies, per U, are from rougher runs with fewer k-points, on the structure relaxed from parallel spins. With the two compared states relaxed and with the full k-points, this state lies 109 meV per U below parallel spins. The list leaves out the state without moments, which lies at +660.", "In its magnetic order, a distortion strains the crystal by up to 0.2%, which is averaged out in the structure that is given."]}}